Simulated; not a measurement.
{"formula": "Sr2La2CoW2O12", "space_group": "R-3m", "property": "vacancy", "of": {"defect": "La vacancy", "charge": 0}, "method": {"name": "r²SCAN+U (U = 2.3 eV on Co and 3 eV on W) supercell, relaxed in a fixed cell", "program": "dft", "known_error": ""}, "notes": ["Only the neutral defect was calculated, though in a crystal with a gap a charged one may cost less.", "The values leave out spin–orbit coupling.", "The remaining notes are on the crystal's structure and ground state.", "In our tests on oxides, the gap in r²SCAN with a U missed measured ones by 0.5 eV on average, and was about as often too wide as too narrow.", "r²SCAN+U can choose the wrong magnetic order, or give one to a crystal that really has none."], "caution": "Some of these results are doubtful; see the notes after them.", "structure": {"cell": {"a": 5.587, "c": 26.792}, "sites": [["Sr", "6c", 0, 0, 0.1356], ["La", "6c", 0, 0, 0.2923], ["Co", "3a", 0, 0, 0], ["W", "6c", 0, 0, 0.4222], ["O", "18h", 0.1558, 0.8442, 0.6261], ["O", "18h", 0.165, 0.835, 0.212]], "relaxed_in": "r²SCAN+U (U = 2.3 eV on Co and 3 eV on W)", "starting_structure": "a calculated one from the Open Quantum Materials Database"}, "values": {"formation_energy_with_its_atom_put_in_its_element_eV": null, "element_as": null, "change_of_net_moment_muB": null}, "ground_state": {"method": "r²SCAN+U", "program": "dft", "energy_above_hull_meV_per_atom": 37, "magnetic_order": "ferromagnetic", "kind_of_order_is_decided_in_this_method": false}, "notes_on_the_results": {"notes": ["Those differ slightly, which adds to the error of any difference between the runs, and can by itself fail a check.", "Its energy isn't settled. The crystal itself has a lower form, into which the defect lets it relax. With the atom put back, the supercell of 76 atoms relaxes to 38 meV per atom under the crystal, or 2.88 eV in all. There O has moved furthest, by 0.37 Å, and to within 0.1 Å the space group is R-3. In a supercell of 76 atoms that repeats every 11.0 Å, the calculation gave 10.87 eV for the vacancy, against double hcp La (space group P6_3/mmc). The vacancy is set against the supercell relaxed without it, which lies 2.88 eV under the undistorted crystal. The cell's net moment changed by +3.00 μB. A lone vacancy's energy in this crystal may be very different, so nothing here counts as a value. A learned potential (PET-OMat) finds the crystal itself ready to distort, as DFT does, so DFT started from the undistorted crystal. There was no general search for other minima, and one may be lower. Four further starting structures for DFT had a new bond between two of the vacancy's anions, or one anion moved into the empty site. One of the first kind gave the lowest form, though those anions moved apart again. Its lead over the other forms may include the crystal's own gain.", "The remaining notes are on the crystal's structure and ground state.", "The magnetic order is undecided, since the lowest states are too close to rank with confidence."]}, "run_times": {"this_property": ["The learned potential PET-OMat, relaxations of a supercell with a vacancy (75 atoms, 1 defect position): 76 s on 16 vCPUs (Intel Xeon).", "r²SCAN+U relaxation in a fixed cell, 14 runs (9 k-points, spin-polarised): from 2.5 min (76 atoms, 6 steps) to 21 min (75 atoms, 32 steps) on 16 vCPUs, summing to 3.0 h.", "r²SCAN+U relaxation in a fixed cell (75 atoms, 9 k-points, spin-polarised, 8 steps): 12 min on 16 vCPUs (Intel Xeon).", "r²SCAN+U relaxation in a fixed cell (75 atoms, 9 k-points, spin-polarised, 22 steps): 99 min on 32 vCPUs (Intel Xeon).", "r²SCAN+U single point (19 atoms, 36 k-points, spin-polarised): 11 s on 4 vCPUs (AMD EPYC).", "r²SCAN+U single point (19 atoms, 64 k-points, spin-polarised): 47 s on 4 vCPUs (AMD EPYC 7R43).", "r²SCAN+U single point, 3 runs (16 k-points, spin-polarised): from 1.7 min (75 atoms) to 3.0 min (76 atoms) on 16 vCPUs (Intel Xeon), summing to 7.5 min.", "r²SCAN+U relaxation in a fixed cell, with its SCF unconverged (75 atoms, 9 k-points, spin-polarised, 1 step): 18 min on 16 vCPUs (Intel Xeon).", "Together these used 111 vCPU-hours.", "Its runs, timed or not, include those on the perfect crystal, but not any shared ones behind its element's energy."]}}